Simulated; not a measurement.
{"formula": "Ca2Pd3P3", "space_group": "Immm", "property": "plasma frequency and Fermi velocity", "method": {"name": "r²SCAN", "program": "The DFT code and BoltzTraP2 26.3.1", "known_error": "In our tests on 28 metals, its plasma frequencies missed the measured ones by 13% in the median and were mostly too high, most of all in the magnets Fe and FeSn, at 1.7 and 2.6 times the measured."}, "notes": ["BoltzTraP2 interpolated the bands from 2403 irreducible k-points. The sums over the Fermi surface are at 300 K, without spin–orbit coupling. The plasma frequency is Drude's, unscreened. All electrons are taken to have one mean free path λ, which isn't calculated. Correlations that make electrons heavier are left out."], "structure": {"cell": {"a": 4.071, "b": 4.113, "c": 34.006}, "sites": [["Ca", "4i", 0, 0, 0.1775], ["Ca", "4j", 0.5, 0, 0.4279], ["Pd", "2a", 0, 0, 0], ["Pd", "2c", 0.5, 0.5, 0], ["Pd", "4j", 0.5, 0, 0.1108], ["Pd", "4j", 0.5, 0, 0.2488], ["P", "4i", 0, 0, 0.2901], ["P", "4i", 0, 0, 0.3548], ["P", "4j", 0.5, 0, 0.0416]], "relaxed_in": "r²SCAN", "starting_structure": "a calculated one, made by putting other elements into a structure from the Materials Project or the Crystallography Open Database and relaxing it with the learned potential PET-OMat"}, "values": {"plasma_frequency_eV": 3.1, "rms_fermi_velocity_1e5_m_per_s": 5.18, "resistivity_times_mean_free_path_1e-16_ohm_m2": 27.8, "lowest_plasma_frequency_eV": 1.89, "highest_plasma_frequency_eV": 3.63, "resistivity_times_mean_free_path_along_best_axis_1e-16_ohm_m2": 20.4, "resistivity_times_mean_free_path_along_worst_axis_1e-16_ohm_m2": 74.1}, "ground_state": {"method": "r²SCAN", "program": "dft", "energy_above_hull_meV_per_atom": 0, "magnetic_order": "none"}, "notes_on_the_results": {"notes": ["The plasma frequency is 3.63 eV along b, 3.46 along a and 1.89 along c, with a root mean square of 3.10. On their own k-mesh, these sums have 0.24 states per eV and atom at the Fermi level.", "The resistivity times λ is 20.4 × 10⁻¹⁶ Ω m² along b, 22.0 along a and 74.1 along c, with a harmonic mean of 27.8."]}, "run_times": {"this_property": ["r²SCAN single point with band energies, 11 runs (16 atoms, 160 k-points): from 12 s (bands at 57 k-points) to 53 s (bands at 801 k-points) on 16 vCPUs (AMD EPYC), summing to 6.2 min.", "BoltzTraP2, band interpolation and Boltzmann transport, 5 runs (16 atoms, 7 bands): from 3 s (57 irreducible k-points) to 34 s (2,403 irreducible k-points) on 4 vCPUs (AMD EPYC), summing to 50 s.", "Together these used 1.7 vCPU-hours."]}}